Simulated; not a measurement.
{"formula": "CoPd3Al6", "space_group": "P3m1", "property": "Bader charges", "method": {"name": "r²SCAN, with Bader's analysis of the density", "program": "our DFT code", "known_error": "In our tests on over 100 crystals, our DFT code's and VASP's mean charges of an element differed by 0.01 e in the median, and by about 0.3 e at most, in perchlorates, where our DFT code's match a calculation with all the electrons."}, "notes": ["Sites are numbered by element in the order of the structure's list, and are given only where an element's atoms differ by 0.05 e or more.", "A Bader charge is not an oxidation state: in a salt it's usually smaller, and in an alloy it also counts how the atoms share the space.", "Our own script averages the atoms' charges, and gives any maximum of the density on a bond between two like atoms of a non-metal or metalloid to those atoms.", "Electrons between the atoms, as in an electride, count as an atom's unless the density has a maximum there.", "The remaining notes are on the crystal's structure and ground state.", "r²SCAN puts the magnetic metals Cr, Fe and Co too low in energy beside many of their compounds, so one that has been made can seem unstable, most of all where that element is among its competing phases."], "values": {"mean_charges_e": {"Co": -2.64, "Pd": -2.61, "Al": 1.74}, "charges_of_unlike_sites_e": {"Pd1": -2.57, "Pd2": -2.68, "Pd3": -2.58, "Al1": 1.77, "Al2": 1.68, "Al3": 1.75, "Al4": 1.72, "Al5": 1.7, "Al6": 1.85}, "mean_basin_volumes_Å3": {"Co": 23.6, "Pd": 27.3, "Al": 7.8}}, "structure": {"cell": {"a": 4.148, "c": 10.231}, "sites": [["Co", "1a", 0, 0, 0], ["Pd", "1a", 0, 0, 0.4964], ["Pd", "1b", "1/3", "2/3", 0.1508], ["Pd", "1b", "1/3", "2/3", 0.6561], ["Al", "1a", 0, 0, 0.2439], ["Al", "1a", 0, 0, 0.7664], ["Al", "1b", "1/3", "2/3", 0.3956], ["Al", "1b", "1/3", "2/3", 0.9041], ["Al", "1c", "2/3", "1/3", 0.0509], ["Al", "1c", "2/3", "1/3", 0.5772]], "relaxed_in": "r²SCAN", "starting_structure": "a calculated one, made by putting other elements into a structure from the Materials Project or the Crystallography Open Database and relaxing it with the learned potential PET-OMat"}, "ground_state": {"method": "r²SCAN", "program": "our DFT code", "energy_above_hull_meV_per_atom": 39, "magnetic_order": "none"}, "run_times": {"this_property": ["Our DFT code, r²SCAN single point with Bader charges (10 atoms, 576 k-points): 43 s on 4 vCPUs (AMD EPYC)."]}}